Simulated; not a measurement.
{"material": "amorphous Al₂O₃ on InP", "family": "amorphous insulators on silicon, germanium and other cubic channels", "design": {"channel": "InP", "host": "Al", "guest": null, "share": 0.4, "nitrogen": 0}, "what": "one periodic stack of amorphous Al₂O₃ and InP(001), with two interfaces", "formula": "Al68In48O114P40", "method": "A stack is periodic, with two abrupt interfaces on InP(001), and has no native oxide, interlayer, hydrogen or fixed charge. Both of the channel's faces end in In. The insulator has just enough extra anions to take the electrons of the faces' cut bonds. The insulator was melted and quenched between the faces by the learned potential PET-MAD, with every mass set to 25 u, under restraints that keep the channel whole, its back bonds free of anions, the anions apart and the film unpolarised. Then r²SCAN relaxed it for up to about eight steps at one k-point, with the channel's inner planes held, and lined up the two sides by the potentials at their atoms. The insulator's edges are medians over 6 cells of the glass alone, which PET-MAD quenched and r²SCAN relaxed. They are from PBE0 with 1/ε∞ of exact exchange, in one snapshot of PET-MAD's zero-point and 300 K vibrations. The channel's edges are HSE06's at r²SCAN's lattice, with the valence edge raised as spin–orbit coupling raises r²SCAN's. The code is our DFT code, but for the channel's lattice and spin–orbit shift and the glass's ε∞, which are VASP's.", "check_against_measurements": {"summary": "This method failed its check, against internal photoemission from one group on 12 channels and photoemission from seven groups on silicon. Between channels, a change in the insulator's conduction edge over the channel's valence edge was 0.68 eV off (root mean square), where 0.5 was allowed and predicting no change gives 0.70. A change of insulator was 0.69 eV off for electrons, against 0.64, and 0.87 for holes, against 0.92. Without silica, both were about twice as far off as predicting no change. Against internal photoemission, the conduction edges of insulators other than silica lay 0.5 eV too low on silicon, on average, and 0.5 eV too high on germanium. Barriers for holes were 0.7 eV too high on average, and Al₂O₃'s and HfO₂'s on silicon 0.9 to 2.3 eV too high. Nine of the alloy channels weren't compared, SiGe among them. The channel's gap, which the barrier for electrons subtracts, is unchecked, as are the density, the permittivity and the bonds.", "properties": {}}, "caveats": ["The potential feels no long-range field, and it sets where the ions near the interface end up, and so the interface's dipole. Melting eight pairs again in r²SCAN moved their mean barriers by up to 0.7 eV, and the standard errors leave that out.", "A stack has a gap if r²SCAN gives it over 0.3 eV at its one k-point. The others are averaged in, and the mean is unsound if they are the majority.", "By our own rule, a cell is partly crystallised if its cations' strongest Bragg peak is over half a perfect crystal's. Glassy ones have 0.15 to 0.4 of it, and some lie between.", "The hybrid's gaps of these glasses can miss those of real films by about 2 eV either way. Silica's is 9.9 eV against a measured 8.9 (Afanas'ev and Stesmans, 2000)."], "against_photoemission": "In this design's mean, the insulator's conduction edge over the channel's valence edge is 0.21 eV above one group's measured value, and the barrier for holes is 0.99 eV above what follows from that group's gap of the insulator.", "this_stack": {"electron_barrier_ev": 2.479, "hole_barrier_ev": 3.441, "r2scan_gap_at_one_k_point_ev": 1.771}, "mean_of_all_stacks": {"electron_barrier_ev": 2.929, "hole_barrier_ev": 2.992, "percent_with_a_gap": 100.0}, "partly_crystallised": false, "strongest_bragg_peak_of_the_cations": 0.145, "mean_atom_of_the_channel_faces": {"bonds_to_insulator_anions": 2.5, "bonds_to_insulator_cations": 0.688, "bonds_along_the_face": 0.0, "share_with_under_four_bonds": 0.0}, "largest_force_left_ev_angstrom": 0.037, "quench_ps": 13.8, "structure_from_learned_potential": {"lattice_angstrom": [[11.81, 0.0, 0.0], [0.0, 11.81, 0.0], [0.0, 0.0, 31.481]], "sites_fractional": [["In", 0.0047, 0.9874, 0.477], ["In", 0.3149, 0.2937, 0.4641], ["In", 0.0538, 0.5274, 0.4804], ["In", 0.2498, 0.7725, 0.4586], ["In", 0.5081, 0.9932, 0.4703], ["In", 0.7332, 0.235, 0.4594], ["In", 0.5167, 0.538, 0.4687], ["In", 0.7612, 0.7546, 0.4704], ["P", 0.1432, 0.3889, 0.4248], ["P", 0.3893, 0.1287, 0.4215], ["P", 0.1131, 0.8866, 0.4166], ["P", 0.3822, 0.6399, 0.4188], ["P", 0.6228, 0.3886, 0.4214], ["P", 0.8922, 0.1275, 0.426], ["P", 0.6346, 0.8746, 0.4228], ["P", 0.8909, 0.6193, 0.4297], ["In", 0.0115, 0.2613, 0.3777], ["In", 0.2542, 0.0086, 0.3757], ["In", 0.9962, 0.7467, 0.3754], ["In", 0.2574, 0.508, 0.3742], ["In", 0.5048, 0.2557, 0.3734], ["In", 0.7588, 0.0049, 0.3769], ["In", 0.5083, 0.7592, 0.3734], ["In", 0.7597, 0.5065, 0.3768], ["P", 0.125, 0.125, 0.3282], ["P", 0.375, 0.375, 0.3282], ["P", 0.125, 0.625, 0.3282], ["P", 0.375, 0.875, 0.3282], ["P", 0.625, 0.125, 0.3282], ["P", 0.875, 0.375, 0.3282], ["P", 0.625, 0.625, 0.3282], ["P", 0.875, 0.875, 0.3282], ["In", 0.0, 0.0, 0.2814], ["In", 0.25, 0.25, 0.2814], ["In", 0.0, 0.5, 0.2814], ["In", 0.25, 0.75, 0.2814], ["In", 0.5, 0.0, 0.2814], ["In", 0.75, 0.25, 0.2814], ["In", 0.5, 0.5, 0.2814], ["In", 0.75, 0.75, 0.2814], ["P", 0.125, 0.375, 0.2345], ["P", 0.375, 0.125, 0.2345], ["P", 0.125, 0.875, 0.2345], ["P", 0.375, 0.625, 0.2345], ["P", 0.625, 0.375, 0.2345], ["P", 0.875, 0.125, 0.2345], ["P", 0.625, 0.875, 0.2345], ["P", 0.875, 0.625, 0.2345], ["In", 0.0, 0.25, 0.1876], ["In", 0.25, 0.0, 0.1876], ["In", 0.0, 0.75, 0.1876], ["In", 0.25, 0.5, 0.1876], ["In", 0.5, 0.25, 0.1876], ["In", 0.75, 0.0, 0.1876], ["In", 0.5, 0.75, 0.1876], ["In", 0.75, 0.5, 0.1876], ["P", 0.125, 0.125, 0.1407], ["P", 0.375, 0.375, 0.1407], ["P", 0.125, 0.625, 0.1407], ["P", 0.375, 0.875, 0.1407], ["P", 0.625, 0.125, 0.1407], ["P", 0.875, 0.375, 0.1407], ["P", 0.625, 0.625, 0.1407], ["P", 0.875, 0.875, 0.1407], ["In", 0.0056, 0.9932, 0.0917], ["In", 0.2581, 0.2431, 0.0907], ["In", 0.0138, 0.4862, 0.0962], ["In", 0.2534, 0.7482, 0.0903], ["In", 0.5071, 0.9944, 0.0919], ["In", 0.7568, 0.2421, 0.0935], ["In", 0.4918, 0.5054, 0.0946], ["In", 0.7469, 0.7587, 0.0941], ["P", 0.1329, 0.3718, 0.0439], ["P", 0.3862, 0.1156, 0.0424], ["P", 0.1295, 0.8699, 0.0404], ["P", 0.375, 0.6181, 0.039], ["P", 0.62, 0.374, 0.0554], ["P", 0.8773, 0.1146, 0.0457], ["P", 0.6346, 0.8794, 0.0407], ["P", 0.8866, 0.6239, 0.0593], ["In", 0.0096, 0.2382, 0.0003], ["In", 0.2647, 0.9901, 0.9928], ["In", 0.0033, 0.7168, 0.0046], ["In", 0.2478, 0.4879, 0.9895], ["In", 0.5133, 0.2578, 0.0021], ["In", 0.7429, 0.0276, 0.9875], ["In", 0.5313, 0.7206, 0.9986], ["In", 0.7604, 0.4975, 0.019], ["O", 0.8632, 0.0354, 0.7865], ["O", 0.672, 0.6079, 0.9806], ["Al", 0.6722, 0.0716, 0.881], ["O", 0.9496, 0.3982, 0.5177], ["O", 0.1706, 0.4167, 0.6469], ["O", 0.1621, 0.9829, 0.513], ["Al", 0.2967, 0.8478, 0.8015], ["Al", 0.9969, 0.9805, 0.6522], ["O", 0.3822, 0.4471, 0.4946], ["O", 0.523, 0.0331, 0.7699], ["Al", 0.8391, 0.1547, 0.8181], ["Al", 0.5368, 0.9016, 0.9275], ["Al", 0.319, 0.3987, 0.6367], ["O", 0.3377, 0.0, 0.8086], ["Al", 0.7724, 0.913, 0.7148], ["O", 0.5653, 0.5555, 0.593], ["Al", 0.5, 0.6658, 0.8024], ["Al", 0.8047, 0.1231, 0.6953], ["O", 0.4585, 0.9201, 0.8791], ["Al", 0.7697, 0.7119, 0.8507], ["Al", 0.117, 0.9176, 0.5597], ["Al", 0.9815, 0.1515, 0.5807], ["Al", 0.9578, 0.3211, 0.7206], ["O", 0.3013, 0.689, 0.8067], ["Al", 0.5452, 0.8372, 0.748], ["Al", 0.8145, 0.3775, 0.5446], ["Al", 0.99, 0.5766, 0.7377], ["Al", 0.6058, 0.3337, 0.8875], ["Al", 0.789, 0.2875, 0.957], ["Al", 0.6713, 0.621, 0.5586], ["Al", 0.3227, 0.9488, 0.5333], ["O", 0.0889, 0.2542, 0.7103], ["Al", 0.0064, 0.995, 0.7831], ["O", 0.762, 0.6048, 0.8942], ["O", 0.9953, 0.8695, 0.7506], ["O", 0.0954, 0.4076, 0.8373], ["O", 0.149, 0.6086, 0.875], ["Al", 0.4691, 0.2942, 0.6936], ["O", 0.7366, 0.3728, 0.9147], ["Al", 0.4608, 0.8769, 0.6501], ["Al", 0.1482, 0.7001, 0.9189], ["O", 0.1143, 0.0052, 0.6923], ["O", 0.4986, 0.1498, 0.679], ["O", 0.1556, 0.6738, 0.5016], ["Al", 0.202, 0.679, 0.5568], ["O", 0.3755, 0.5323, 0.6432], ["O", 0.2278, 0.2969, 0.5209], ["Al", 0.8366, 0.4755, 0.8936], ["Al", 0.1129, 0.8667, 0.7145], ["Al", 0.729, 0.6948, 0.9388], ["Al", 0.0704, 0.544, 0.6373], ["Al", 0.4853, 0.9689, 0.8244], ["O", 0.3378, 0.3619, 0.6923], ["O", 0.7336, 0.9546, 0.5678], ["O", 0.8872, 0.9795, 0.9428], ["O", 0.0504, 0.8253, 0.6654], ["O", 0.9785, 0.4704, 0.6007], ["O", 0.7323, 0.574, 0.6518], ["O", 0.3393, 0.3519, 0.5852], ["O", 0.6767, 0.2003, 0.9757], ["Al", 0.5937, 0.194, 0.6365], ["O", 0.8893, 0.8938, 0.616], ["Al", 0.3231, 0.2228, 0.5536], ["O", 0.6987, 0.0508, 0.7213], ["Al", 0.1761, 0.1295, 0.7112], ["Al", 0.9624, 0.3949, 0.8125], ["Al", 0.8407, 0.2785, 0.6301], ["O", 0.2095, 0.4788, 0.7625], ["O", 0.2191, 0.4314, 0.9258], ["Al", 0.0055, 0.764, 0.6168], ["O", 0.0614, 0.068, 0.8873], ["Al", 0.2246, 0.6473, 0.7612], ["Al", 0.8386, 0.5278, 0.6127], ["O", 0.6137, 0.4247, 0.8431], ["O", 0.2993, 0.083, 0.5704], ["O", 0.225, 0.8198, 0.7501], ["O", 0.7828, 0.8155, 0.8898], ["O", 0.8588, 0.3706, 0.9941], ["O", 0.4429, 0.2292, 0.5211], ["Al", 0.8123, 0.6768, 0.6773], ["Al", 0.8767, 0.9118, 0.5551], ["Al", 0.3017, 0.6268, 0.8604], ["Al", 0.8998, 0.8422, 0.9222], ["O", 0.2245, 0.9691, 0.9222], ["Al", 0.4374, 0.6275, 0.6915], ["O", 0.5414, 0.3354, 0.6446], ["Al", 0.0876, 0.2689, 0.6488], ["O", 0.6466, 0.9993, 0.9298], ["Al", 0.4656, 0.4742, 0.8458], ["O", 0.2756, 0.2583, 0.8009], ["Al", 0.1119, 0.9226, 0.8751], ["O", 0.2119, 0.1745, 0.6534], ["Al", 0.9265, 0.0936, 0.9104], ["Al", 0.6218, 0.4725, 0.6409], ["O", 0.2967, 0.7228, 0.9102], ["O", 0.1251, 0.6602, 0.6065], ["Al", 0.295, 0.4475, 0.5404], ["O", 0.7044, 0.1843, 0.7948], ["O", 0.0752, 0.6607, 0.772], ["O", 0.1267, 0.6354, 0.9683], ["O", 0.5466, 0.5156, 0.6924], ["O", 0.1503, 0.4907, 0.5435], ["O", 0.0477, 0.8158, 0.9097], ["Al", 0.6762, 0.0305, 0.7791], ["O", 0.8863, 0.7063, 0.8195], ["O", 0.7869, 0.5242, 0.5584], ["Al", 0.05, 0.3896, 0.5604], ["O", 0.4078, 0.8941, 0.9576], ["O", 0.4576, 0.6244, 0.8561], ["Al", 0.732, 0.8573, 0.6164], ["O", 0.2793, 0.2101, 0.9029], ["O", 0.9609, 0.138, 0.6373], ["O", 0.6344, 0.9947, 0.8345], ["O", 0.3445, 0.9594, 0.6423], ["O", 0.8648, 0.7435, 0.9616], ["O", 0.5089, 0.6942, 0.739], ["O", 0.8705, 0.6498, 0.7251], ["O", 0.9215, 0.6479, 0.6365], ["Al", 0.592, 0.9944, 0.5731], ["O", 0.3578, 0.8945, 0.4817], ["O", 0.7493, 0.3939, 0.6195], ["O", 0.9637, 0.4362, 0.7569], ["O", 0.8195, 0.1082, 0.8713], ["O", 0.7469, 0.8123, 0.6736], ["O", 0.4524, 0.7261, 0.645], ["O", 0.5968, 0.7704, 0.9389], ["Al", 0.107, 0.4693, 0.8897], ["O", 0.8434, 0.4633, 0.8363], ["O", 0.5857, 0.9205, 0.6227], ["O", 0.2982, 0.6102, 0.7127], ["O", 0.464, 0.3856, 0.8942], ["O", 0.4798, 0.9663, 0.5391], ["Al", 0.3385, 0.3353, 0.9202], ["O", 0.7272, 0.7369, 0.584], ["O", 0.127, 0.079, 0.7707], ["O", 0.9724, 0.4624, 0.9102], ["O", 0.9464, 0.3407, 0.664], ["Al", 0.4308, 0.6178, 0.604], ["O", 0.4858, 0.5148, 0.7866], ["O", 0.868, 0.874, 0.4993], ["O", 0.9356, 0.2548, 0.8071], ["O", 0.1387, 0.128, 0.9734], ["O", 0.6311, 0.1158, 0.492], ["O", 0.5861, 0.1465, 0.5836], ["O", 0.6937, 0.3158, 0.5213], ["O", 0.7374, 0.1809, 0.6502], ["O", 0.8688, 0.2562, 0.575], ["Al", 0.33, 0.8709, 0.9039], ["Al", 0.2229, 0.4736, 0.7064], ["O", 0.4844, 0.9095, 0.7045], ["O", 0.3122, 0.4735, 0.8436], ["O", 0.7086, 0.4424, 0.7641], ["O", 0.3828, 0.3505, 0.9742], ["O", 0.3186, 0.1123, 0.7319], ["O", 0.0335, 0.9001, 0.827], ["Al", 0.4535, 0.0519, 0.72], ["O", 0.2474, 0.8313, 0.561], ["O", 0.6316, 0.6421, 0.5045], ["O", 0.0849, 0.2627, 0.5884], ["Al", 0.5848, 0.212, 0.5315], ["O", 0.6599, 0.651, 0.8162], ["Al", 0.181, 0.1166, 0.9201], ["O", 0.1082, 0.9965, 0.6075], ["Al", 0.2449, 0.0507, 0.6231], ["Al", 0.9942, 0.7738, 0.7958], ["Al", 0.7109, 0.5072, 0.8148], ["O", 0.0107, 0.8148, 0.5625], ["Al", 0.2273, 0.3931, 0.8086], ["O", 0.3348, 0.5996, 0.5615], ["Al", 0.2678, 0.1191, 0.7874], ["O", 0.9128, 0.2116, 0.9424], ["O", 0.0829, 0.5487, 0.6944], ["Al", 0.7024, 0.2907, 0.757], ["O", 0.8239, 0.2509, 0.7251], ["O", 0.2378, 0.8615, 0.8543], ["Al", 0.5679, 0.4684, 0.7444], ["O", 0.8843, 0.9975, 0.6925], ["O", 0.5961, 0.1929, 0.8824], ["O", 0.4684, 0.8273, 0.7988], ["O", 0.5618, 0.3154, 0.736], ["O", 0.9591, 0.0398, 0.5449], ["O", 0.6887, 0.872, 0.7592]]}, "structure_after_r2scan": {"lattice_angstrom": [[11.81, 0.0, 0.0], [0.0, 11.81, 0.0], [0.0, 0.0, 31.481]], "sites_fractional": [["In", 0.9929, 0.9804, 0.4778], ["In", 0.3045, 0.2892, 0.4636], ["In", 0.0432, 0.5213, 0.4803], ["In", 0.2388, 0.7681, 0.46], ["In", 0.4981, 0.9872, 0.4714], ["In", 0.7225, 0.2269, 0.4605], ["In", 0.5082, 0.53, 0.4692], ["In", 0.7513, 0.7482, 0.4711], ["P", 0.1357, 0.3862, 0.4247], ["P", 0.3831, 0.1245, 0.4221], ["P", 0.1055, 0.8839, 0.417], ["P", 0.3764, 0.6384, 0.4203], ["P", 0.6178, 0.3837, 0.422], ["P", 0.8857, 0.1248, 0.4273], ["P", 0.629, 0.8725, 0.4236], ["P", 0.884, 0.6159, 0.43], ["In", 0.0067, 0.2568, 0.3778], ["In", 0.2496, 0.0037, 0.3759], ["In", 0.9922, 0.7428, 0.3755], ["In", 0.2542, 0.5053, 0.3749], ["In", 0.4999, 0.2511, 0.3738], ["In", 0.7557, 0.002, 0.3772], ["In", 0.5046, 0.7557, 0.3741], ["In", 0.7554, 0.5021, 0.377], ["P", 0.125, 0.125, 0.3282], ["P", 0.375, 0.375, 0.3282], ["P", 0.125, 0.625, 0.3282], ["P", 0.375, 0.875, 0.3282], ["P", 0.625, 0.125, 0.3282], ["P", 0.875, 0.375, 0.3282], ["P", 0.625, 0.625, 0.3282], ["P", 0.875, 0.875, 0.3282], ["In", 0.0, 0.0, 0.2814], ["In", 0.25, 0.25, 0.2814], ["In", 0.0, 0.5, 0.2814], ["In", 0.25, 0.75, 0.2814], ["In", 0.5, 0.0, 0.2814], ["In", 0.75, 0.25, 0.2814], ["In", 0.5, 0.5, 0.2814], ["In", 0.75, 0.75, 0.2814], ["P", 0.125, 0.375, 0.2345], ["P", 0.375, 0.125, 0.2345], ["P", 0.125, 0.875, 0.2345], ["P", 0.375, 0.625, 0.2345], ["P", 0.625, 0.375, 0.2345], ["P", 0.875, 0.125, 0.2345], ["P", 0.625, 0.875, 0.2345], ["P", 0.875, 0.625, 0.2345], ["In", 0.0, 0.25, 0.1876], ["In", 0.25, 0.0, 0.1876], ["In", 0.0, 0.75, 0.1876], ["In", 0.25, 0.5, 0.1876], ["In", 0.5, 0.25, 0.1876], ["In", 0.75, 0.0, 0.1876], ["In", 0.5, 0.75, 0.1876], ["In", 0.75, 0.5, 0.1876], ["P", 0.125, 0.125, 0.1407], ["P", 0.375, 0.375, 0.1407], ["P", 0.125, 0.625, 0.1407], ["P", 0.375, 0.875, 0.1407], ["P", 0.625, 0.125, 0.1407], ["P", 0.875, 0.375, 0.1407], ["P", 0.625, 0.625, 0.1407], ["P", 0.875, 0.875, 0.1407], ["In", 0.0025, 0.9954, 0.0918], ["In", 0.2549, 0.2449, 0.0908], ["In", 0.0123, 0.4872, 0.0964], ["In", 0.25, 0.7498, 0.0903], ["In", 0.5034, 0.996, 0.092], ["In", 0.7548, 0.2433, 0.0936], ["In", 0.4887, 0.5076, 0.0947], ["In", 0.7443, 0.7607, 0.0945], ["P", 0.1258, 0.3697, 0.0439], ["P", 0.3781, 0.1144, 0.0426], ["P", 0.1223, 0.8695, 0.0407], ["P", 0.3675, 0.6167, 0.0394], ["P", 0.6144, 0.373, 0.0558], ["P", 0.8694, 0.1116, 0.0458], ["P", 0.6289, 0.8779, 0.0411], ["P", 0.8805, 0.6222, 0.0604], ["In", 0.9991, 0.2366, 0.001], ["In", 0.2547, 0.9898, 0.9928], ["In", 0.994, 0.7167, 0.0056], ["In", 0.238, 0.4873, 0.9902], ["In", 0.503, 0.258, 0.0035], ["In", 0.7318, 0.0238, 0.988], ["In", 0.5271, 0.7152, 0.0009], ["In", 0.7547, 0.4969, 0.0195], ["O", 0.8473, 0.0279, 0.7878], ["O", 0.6641, 0.6055, 0.9812], ["Al", 0.6558, 0.0671, 0.8818], ["O", 0.9379, 0.3932, 0.5183], ["O", 0.1556, 0.4073, 0.6469], ["O", 0.1482, 0.9719, 0.514], ["Al", 0.2821, 0.8421, 0.8019], ["Al", 0.9849, 0.9725, 0.6525], ["O", 0.3722, 0.4405, 0.4949], ["O", 0.5107, 0.0249, 0.7702], ["Al", 0.8239, 0.1485, 0.819], ["Al", 0.522, 0.898, 0.9284], ["Al", 0.3036, 0.3913, 0.6372], ["O", 0.3249, 0.9936, 0.8084], ["Al", 0.7602, 0.9053, 0.7156], ["O", 0.5522, 0.5481, 0.5944], ["Al", 0.4905, 0.6598, 0.8032], ["Al", 0.7926, 0.1154, 0.6958], ["O", 0.4454, 0.915, 0.8793], ["Al", 0.7579, 0.7041, 0.8518], ["Al", 0.1066, 0.905, 0.5605], ["Al", 0.9661, 0.1468, 0.5806], ["Al", 0.9451, 0.3137, 0.7208], ["O", 0.2855, 0.6846, 0.8078], ["Al", 0.5321, 0.8309, 0.7486], ["Al", 0.8023, 0.3716, 0.5447], ["Al", 0.9777, 0.568, 0.7387], ["Al", 0.5916, 0.3292, 0.8887], ["Al", 0.7769, 0.2833, 0.9584], ["Al", 0.6583, 0.6136, 0.5595], ["Al", 0.3117, 0.9412, 0.5343], ["O", 0.0751, 0.2453, 0.7105], ["Al", 0.9913, 0.9886, 0.7841], ["O", 0.7491, 0.5979, 0.8952], ["O", 0.9812, 0.8628, 0.7518], ["O", 0.0819, 0.4021, 0.8388], ["O", 0.1365, 0.6041, 0.8762], ["Al", 0.455, 0.2873, 0.6944], ["O", 0.7228, 0.3674, 0.916], ["Al", 0.4473, 0.8693, 0.6509], ["Al", 0.1364, 0.697, 0.9197], ["O", 0.101, 0.9973, 0.693], ["O", 0.4858, 0.1427, 0.6802], ["O", 0.1444, 0.6663, 0.5022], ["Al", 0.1894, 0.6666, 0.5575], ["O", 0.3602, 0.5248, 0.644], ["O", 0.2183, 0.2914, 0.5209], ["Al", 0.8234, 0.469, 0.8946], ["Al", 0.0983, 0.8594, 0.7153], ["Al", 0.7177, 0.6937, 0.9387], ["Al", 0.0571, 0.5355, 0.6383], ["Al", 0.4719, 0.9625, 0.8245], ["O", 0.323, 0.3545, 0.6931], ["O", 0.7206, 0.9447, 0.5687], ["O", 0.8735, 0.9751, 0.943], ["O", 0.0361, 0.8168, 0.6666], ["O", 0.9646, 0.4632, 0.6017], ["O", 0.7198, 0.5642, 0.654], ["O", 0.3269, 0.3432, 0.5861], ["O", 0.6659, 0.1963, 0.9779], ["Al", 0.5806, 0.1864, 0.6376], ["O", 0.8767, 0.8856, 0.6167], ["Al", 0.3113, 0.2153, 0.5537], ["O", 0.6867, 0.0431, 0.722], ["Al", 0.1632, 0.122, 0.7108], ["Al", 0.9498, 0.3865, 0.8135], ["Al", 0.8253, 0.2729, 0.6305], ["O", 0.1956, 0.472, 0.7639], ["O", 0.2063, 0.4283, 0.9268], ["Al", 0.9922, 0.7558, 0.6179], ["O", 0.046, 0.0654, 0.8877], ["Al", 0.2114, 0.641, 0.7622], ["Al", 0.8246, 0.5208, 0.6138], ["O", 0.6005, 0.4195, 0.8444], ["O", 0.2855, 0.0754, 0.5704], ["O", 0.2106, 0.8132, 0.7506], ["O", 0.7688, 0.8064, 0.8919], ["O", 0.8493, 0.3669, 0.9948], ["O", 0.432, 0.2205, 0.522], ["Al", 0.7992, 0.6683, 0.6788], ["Al", 0.8649, 0.9055, 0.5561], ["Al", 0.2888, 0.6228, 0.861], ["Al", 0.888, 0.8375, 0.9231], ["O", 0.2087, 0.9669, 0.9217], ["Al", 0.4239, 0.6206, 0.6925], ["O", 0.5285, 0.3277, 0.6458], ["Al", 0.0736, 0.2602, 0.6486], ["O", 0.6321, 0.9956, 0.9306], ["Al", 0.4523, 0.4691, 0.8467], ["O", 0.2597, 0.2515, 0.8018], ["Al", 0.0985, 0.9199, 0.8757], ["O", 0.1983, 0.1658, 0.6533], ["Al", 0.9112, 0.0898, 0.9106], ["Al", 0.608, 0.4652, 0.6419], ["O", 0.2843, 0.7206, 0.9104], ["O", 0.1117, 0.6516, 0.6074], ["Al", 0.2843, 0.4391, 0.5407], ["O", 0.6902, 0.1783, 0.7953], ["O", 0.0618, 0.6541, 0.7726], ["O", 0.117, 0.634, 0.9695], ["O", 0.532, 0.5084, 0.6932], ["O", 0.1401, 0.4849, 0.545], ["O", 0.0354, 0.8121, 0.9105], ["Al", 0.6644, 0.0232, 0.7797], ["O", 0.8762, 0.6991, 0.8218], ["O", 0.7734, 0.5168, 0.5595], ["Al", 0.0375, 0.385, 0.561], ["O", 0.392, 0.8968, 0.9575], ["O", 0.4445, 0.6195, 0.8566], ["Al", 0.7196, 0.8487, 0.6174], ["O", 0.2659, 0.2068, 0.904], ["O", 0.9509, 0.1293, 0.6371], ["O", 0.6208, 0.9894, 0.8351], ["O", 0.3329, 0.9532, 0.6422], ["O", 0.8538, 0.7404, 0.9629], ["O", 0.4969, 0.6875, 0.7398], ["O", 0.8576, 0.6402, 0.7265], ["O", 0.9083, 0.6397, 0.6378], ["Al", 0.5802, 0.9865, 0.5745], ["O", 0.3457, 0.893, 0.4821], ["O", 0.734, 0.387, 0.6204], ["O", 0.9516, 0.4271, 0.7578], ["O", 0.803, 0.1032, 0.8721], ["O", 0.7347, 0.8042, 0.6747], ["O", 0.4381, 0.7187, 0.6461], ["O", 0.5834, 0.7676, 0.9405], ["Al", 0.0937, 0.4655, 0.8909], ["O", 0.8302, 0.4543, 0.8373], ["O", 0.5734, 0.9123, 0.624], ["O", 0.2864, 0.6022, 0.7145], ["O", 0.4504, 0.3821, 0.8953], ["O", 0.4682, 0.9574, 0.5407], ["Al", 0.3251, 0.3319, 0.9214], ["O", 0.7145, 0.7268, 0.5862], ["O", 0.1124, 0.0712, 0.7717], ["O", 0.9593, 0.4587, 0.9116], ["O", 0.9319, 0.332, 0.6644], ["Al", 0.417, 0.6098, 0.6052], ["O", 0.4739, 0.5089, 0.7877], ["O", 0.8571, 0.867, 0.5004], ["O", 0.9235, 0.2462, 0.8094], ["O", 0.128, 0.1265, 0.9741], ["O", 0.6217, 0.1084, 0.4936], ["O", 0.5744, 0.1383, 0.5849], ["O", 0.6809, 0.3098, 0.5221], ["O", 0.7247, 0.1739, 0.6511], ["O", 0.8542, 0.2506, 0.5756], ["Al", 0.3155, 0.8692, 0.9039], ["Al", 0.2106, 0.466, 0.708], ["O", 0.4695, 0.9022, 0.7053], ["O", 0.2991, 0.4687, 0.8444], ["O", 0.6951, 0.4351, 0.7648], ["O", 0.371, 0.3484, 0.9752], ["O", 0.3044, 0.1055, 0.7325], ["O", 0.018, 0.8946, 0.8281], ["Al", 0.4394, 0.0446, 0.7207], ["O", 0.2371, 0.8206, 0.5612], ["O", 0.6216, 0.6359, 0.5053], ["O", 0.0708, 0.2562, 0.5881], ["Al", 0.5736, 0.205, 0.5327], ["O", 0.6491, 0.6436, 0.8173], ["Al", 0.1657, 0.114, 0.9203], ["O", 0.0979, 0.9828, 0.6085], ["Al", 0.2318, 0.0423, 0.623], ["Al", 0.9813, 0.7672, 0.7967], ["Al", 0.6985, 0.4992, 0.8155], ["O", 0.9974, 0.8059, 0.5635], ["Al", 0.2137, 0.3869, 0.81], ["O", 0.3239, 0.591, 0.562], ["Al", 0.2525, 0.1125, 0.788], ["O", 0.8992, 0.2065, 0.9431], ["O", 0.0706, 0.5393, 0.6954], ["Al", 0.6888, 0.2836, 0.7572], ["O", 0.8114, 0.2428, 0.7262], ["O", 0.2234, 0.8585, 0.8544], ["Al", 0.5546, 0.4621, 0.7452], ["O", 0.8717, 0.9899, 0.6928], ["O", 0.5804, 0.1885, 0.8841], ["O", 0.4562, 0.82, 0.7996], ["O", 0.5478, 0.3092, 0.7368], ["O", 0.9451, 0.0341, 0.5458], ["O", 0.6759, 0.8647, 0.7599]]}, "definitions": "The barrier for holes is the channel's valence edge less the insulator's, and that for electrons is the insulator's conduction edge less the channel's. By our own rule, the glass's valence edge passes over one filled level for every 20 anions, which in oxides usually puts it 0.2 to 0.7 eV under the highest, and with nitrogen can put it further. Its conduction edge passes over up to as many empty levels that are spread over fewer than ten atoms.", "run_times": ["r²SCAN and HSE06 on the channel's crystal in our DFT code (8 atoms): 28 s on 16 vCPUs (AMD EPYC).", "melt, quench and vibrations of the glass with PET-MAD, 6 runs (125 atoms): 1,840 to 2,189 s each on 4 vCPUs (Intel Xeon).", "r²SCAN relaxation of the glass in our DFT code, 6 runs (125 atoms): 111 to 282 s each on 16 vCPUs (AMD EPYC, Intel Xeon).", "levels of the glass in our DFT code, once with HSE06 and twice with dielectric-dependent PBE0, 6 runs (125 atoms): 141 to 354 s each on 16 vCPUs (AMD EPYC, Intel Xeon).", "melt and quench of the insulator on the channel with PET-MAD, 10 runs (270 atoms): 1,100 to 2,019 s each on 16 vCPUs (AMD EPYC, Intel Xeon).", "r²SCAN relaxation of the stack in our DFT code, 10 runs (270 atoms): 130 to 333 s each on 16 vCPUs (AMD EPYC, Intel Xeon)."]}